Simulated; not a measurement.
{"formula": "Sr2YTaO6", "space_group": "I4/m", "property": "Seebeck coefficient against doping and temperature", "of": {"carriers": "electrons"}, "method": {"name": "Boltzmann equation at a constant relaxation time, on r²SCAN's bands with spin–orbit coupling", "program": "The DFT code and BoltzTraP2 26.3.1", "known_error": "In our only tests with gaps over 1 eV in r²SCAN, on three oxides and TiCoSb, whose gaps reach 2.2 eV, it fell short of all 14 measured coefficients, typically by a third."}, "notes": ["BoltzTraP2 interpolated the bands from 352 k-points that symmetry leaves distinct, and misses further points near the edges by about 2 meV.", "Each mass is that of one parabolic band with as many electrons and the same conductivity or Seebeck coefficient.", "The values without an axis are for grains of all orientations side by side.", "While one sign of carrier conducts, the coefficient depends on how the relaxation time changes with energy, and not on its length. The second set of values has scattering in proportion to the density of states, which in doped crystals missed measurements by more, nearly always falling short, and sometimes had the wrong sign.", "Doping only moves the Fermi level in the static crystal's bands, which is crude at 10²¹ per cm³. Phonon drag and polarons are left out, and whether the crystal can be so doped or so heated isn't calculated.", "The remaining notes are on the crystal's structure and ground state.", "A real form can lie above another if it is made at high pressure or temperature. DFT can also misrank two forms, as r²SCAN puts rutile above anatase, and hcp Co above bcc.", "In a wide-gap oxide of Ti, V, Nb, Ta, Mo or W, the gap in r²SCAN is typically 0 to 15% below the measured edge of absorption, by our tests."], "caution": "Some of these results are doubtful; see the notes after them.", "values": {"net_doping_per_cm3": [1e+18, 1e+19, 1e+20, 1e+21], "seebeck_coefficient_microvolt_per_K": {"300 K": [-553, -360, -198, -77], "600 K": [-689, -492, -300, -126], "900 K": [-744, -546, -349, -161]}, "seebeck_coefficient_with_scattering_by_density_of_states_microvolt_per_K": {"300 K": [-443, -250, -97, -60], "600 K": [-584, -388, -208, -95], "900 K": [-666, -468, -278, -123]}, "seebeck_coefficient_by_axis_microvolt_per_K": {"a": {"300 K": [-549, -356, -198, -79], "600 K": [-692, -494, -303, -130], "900 K": [-750, -551, -355, -168]}, "c": {"300 K": [-557, -363, -198, -75], "600 K": [-687, -490, -298, -123], "900 K": [-739, -541, -344, -155]}}, "conductivity_over_relaxation_time_1e18_per_ohm_m_s": {"300 K": [0.028, 0.28, 2.8, 29], "600 K": [0.028, 0.28, 2.8, 28], "900 K": [0.027, 0.27, 2.7, 27]}, "conductivity_over_relaxation_time_by_axis_1e18_per_ohm_m_s": {"a": {"300 K": [0.019, 0.19, 1.8, 19], "600 K": [0.019, 0.18, 1.8, 19], "900 K": [0.018, 0.18, 1.8, 18]}, "c": {"300 K": [0.047, 0.47, 4.7, 48], "600 K": [0.047, 0.47, 4.7, 46], "900 K": [0.045, 0.45, 4.5, 43]}}, "fermi_level_above_the_conduction_band_bottom_eV": {"300 K": [-0.09, -0.03, 0.05, 0.18], "600 K": [-0.25, -0.13, -0.01, 0.17], "900 K": [-0.44, -0.27, -0.08, 0.14]}, "conductivity_mass_in_electron_masses": {"300 K": [0.99, 1.0, 1.0, 0.99], "600 K": [1.0, 1.0, 1.0, 1.0], "900 K": [1.0, 1.0, 1.0, 1.1]}, "seebeck_mass_in_electron_masses": {"300 K": [1.6, 1.6, 2.0, 2.7], "600 K": [2.3, 2.3, 2.4, 2.4], "900 K": [2.3, 2.3, 2.3, 2.3]}, "highest_power_factor_over_relaxation_time_1e10_W_per_m_K2_s": {"300 K": 19, "600 K": 45, "900 K": 69}, "doping_at_that_power_factor_per_cm3": {"300 K": 6e+20, "600 K": 7e+20, "900 K": 1e+21}, "seebeck_coefficient_at_that_power_factor_microvolt_per_K": {"300 K": -107, "600 K": -149, "900 K": -161}, "gap_of_these_bands_eV": 4.35}, "structure": {"cell": {"a": 5.795, "c": 8.411}, "sites": [["Sr", "4d", 0, 0.5, 0.25], ["Y", "2a", 0, 0, 0], ["Ta", "2b", 0, 0, 0.5], ["O", "4e", 0, 0, 0.2633], ["O", "8h", 0.2029, 0.3278, 0]], "relaxed_in": "r²SCAN", "starting_structure": "a calculated one from the Materials Project"}, "ground_state": {"method": "r²SCAN", "program": "dft", "energy_above_hull_meV_per_atom": 16, "magnetic_order": "none"}, "notes_on_the_results": {"notes": ["The bands have a gap of 4.35 eV, against a gap of 4.44 eV without spin–orbit coupling.", "Within 0.3 eV of their bottom, the conduction bands have minima at Γ (one valley) and at Γ (one valley, 0.12 eV higher).", "The highest power factor is sought among the dopings of 10¹⁷ to 10²¹ per cm³ that give the coefficient the carriers' own sign, and leave the Fermi level within 0.5 eV of the gap. At 900 K it is still rising at one of those limits.", "The remaining notes are on the crystal's structure and ground state.", "The crystal lies 16 meV per atom above another structure of this formula, a measured one (COD 2100266) in space group P2_1/c."]}, "run_times": {"this_property": ["r²SCAN+SOC single point with band energies, 3 runs (10 atoms, 4×4×4 k-mesh): from 9 s (bands at 48 k-points) to 38 s (bands at 295 k-points) on 16 vCPUs (AMD EPYC), summing to 59 s.", "BoltzTraP2, band interpolation and Boltzmann transport (10 atoms, 12 bands, 352 irreducible k-points): 9 s on 4 vCPUs (AMD EPYC).", "BoltzTraP2, band interpolation and search for valleys (10 atoms, 12 bands, 352 irreducible k-points): 5 s on 4 vCPUs (AMD EPYC).", "Together these used 17 vCPU-minutes."]}}